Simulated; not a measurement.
{"formula": "BaGa", "space_group": "Pnma", "property": "plasma frequency and Fermi velocity", "method": {"name": "r²SCAN", "program": "The DFT code and BoltzTraP2 26.3.1", "known_error": "In our tests on 28 metals, its plasma frequencies missed the measured ones by 13% in the median and were mostly too high, most of all in the magnets Fe and FeSn, at 1.7 and 2.6 times the measured."}, "notes": ["BoltzTraP2 interpolated the bands from 880 irreducible k-points. The sums over the Fermi surface are at 300 K, without spin–orbit coupling. The plasma frequency is Drude's, unscreened. All electrons are taken to have one mean free path λ, which isn't calculated. Correlations that make electrons heavier are left out."], "values": {"plasma_frequency_eV": 2.04, "rms_fermi_velocity_1e5_m_per_s": 3.7, "resistivity_times_mean_free_path_1e-16_ohm_m2": 46.2, "lowest_plasma_frequency_eV": 1.43, "highest_plasma_frequency_eV": 2.7, "resistivity_times_mean_free_path_along_best_axis_1e-16_ohm_m2": 29.6, "resistivity_times_mean_free_path_along_worst_axis_1e-16_ohm_m2": 84.0}, "structure": {"cell": {"a": 10.767, "b": 4.587, "c": 5.679}, "sites": [["Ba", "4c", 0.154, 0.25, 0.0407], ["Ga", "4c", 0.4629, 0.25, 0.9311]], "relaxed_in": "r²SCAN", "starting_structure": "a calculated one from the Alexandria database"}, "ground_state": {"method": "r²SCAN", "program": "dft", "energy_above_hull_meV_per_atom": 33, "magnetic_order": "none"}, "notes_on_the_results": {"notes": ["The plasma frequency is 2.70 eV along b, 1.79 along a and 1.43 along c, with a root mean square of 2.04. On their own k-mesh, these sums have 0.41 states per eV and atom at the Fermi level.", "The resistivity times λ is 29.6 × 10⁻¹⁶ Ω m² along b, 51.9 along a and 84.0 along c, with a harmonic mean of 46.2.", "The remaining notes are on the crystal's structure and ground state.", "Another structure of this formula, one built by analogy with a form of EuGa, in space group P-1, lies 28 meV per atom below the crystal."]}, "run_times": {"this_property": ["r²SCAN single point with band energies (8 atoms, 168 k-points, bands at 56 k-points): 23 s on 4 vCPUs (Intel Xeon).", "r²SCAN single point with band energies, 6 runs (8 atoms, 168 k-points): from 5 s (bands at 144 k-points) to 20 s (bands at 320 k-points) on 16 vCPUs, summing to 76 s.", "BoltzTraP2, band interpolation and Boltzmann transport, 4 runs (8 atoms, 4 bands): from 3 s (56 irreducible k-points) to 5 s (880 irreducible k-points) on 4 vCPUs (Intel Xeon), summing to 14 s.", "Together these used 23 vCPU-minutes."]}}